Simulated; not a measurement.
{"formula": "TiV6Al2", "space_group": "C2/m", "property": "magnetic moments under pressure", "method": {"name": "r²SCAN, from cells of slightly less and more volume with the shape and atoms relaxed, at 0 K", "program": "dft", "known_error": "In our tests of r²SCAN on three strongly magnetic metals, the net moment's fall with pressure was within 12% of the measured one in two of them, but three times too small in YFe₂, and in 29 crystals whose d ln m/d ln V was 1 or more, another meta-GGA found no magnetic order in half, and typically differed by a factor of two in the rest."}, "notes": ["r²SCAN can give V, Cr or Mn moments that are too large, or that the real metal lacks, and may then make it far too soft. In one test, on ten metals in which a third or more of the atoms were of those elements and had at least 1 μB, three bulk moduli were 24 to 43% below the measured ones, and the rest within 18%.", "The remaining notes are on the crystal's structure and ground state.", "r²SCAN can give a metal moments that are too large, or that the real one lacks, and can choose the wrong order.", "r²SCAN's large moments on V made several metals' volumes over 5% too large in our tests."], "values": {"log_moment_slope_with_log_volume": 2.94, "hydrostatic_bulk_modulus_GPa": 126}, "structure": {"cell": {"a": 12.581, "b": 4.364, "c": 5.156, "beta": 112.31}, "sites": [["Ti", "2a", 0, 0, 0], ["V", "4i", 0.2328, 0, 0.1329], ["V", "4i", 0.3388, 0, 0.6796], ["V", "4i", 0.4471, 0, 0.2274], ["Al", "4i", 0.1177, 0, 0.571]], "relaxed_in": "r²SCAN", "starting_structure": "a calculated one from the Alexandria database"}, "ground_state": {"method": "r²SCAN", "program": "dft", "energy_above_hull_meV_per_atom": 79, "magnetic_order": "antiferromagnetic"}, "notes_on_the_results": {"notes": ["With 2% less and more volume (steps of 0.02 in ln V), and the shape and atoms relaxed, in the same magnetic order, the pressure changes by +2.63 and −2.43 GPa, which is a bulk modulus of 126 GPa. Each 1% of volume changes a by 0.39%, b by 0.27% and c by 0.36%, and the angles too.", "The integral of the spin density's size, which is 1.10 μB per atom, changes by −6.05% when squeezed and by +5.70% when stretched, so d ln m/d ln V is 2.94."]}, "run_times": {"this_property": ["r²SCAN relaxation in a fixed cell, 7 runs (18 atoms, 336 k-points, spin-polarised): from 84 s (4 steps) to 1.9 min (3 steps) on 16 vCPUs (Intel Xeon), summing to 12 min."]}}